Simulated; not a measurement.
{"formula": "C13H21Cl2Ir", "space_group": "P-1", "property": "effective masses", "method": {"name": "r²SCAN+rVV10 without spin–orbit coupling or phonons, as the bare bands' conductivity masses, averaged over each edge's carriers at 300 K", "program": "The DFT code and BoltzTraP2 26.3.1"}, "notes": ["A carrier's mass is the harmonic mean over directions.", "The distance to the next band is the least at one k-point, among the states within 0.1 eV of the edge.", "A density-of-states mass gives the effective density of states at 300 K, and can lie under the conductivity mass where a band isn't parabolic.", "Spin–orbit coupling on its heavy atoms can change the masses markedly.", "Coordinates of k are in the reciprocal axes of the conventional cell.", "The remaining notes are on the crystal's structure and ground state.", "In a crystal of molecules, the gap in r²SCAN+rVV10 was typically 35 to 45% narrower than by G₀W₀ in our tests.", "With spin–orbit coupling a gap in r²SCAN+rVV10 is usually too narrow, so it needn't be nearer the real one than the gap without."], "values": {"electron_mass_mₑ": 3.7, "electron_masses_by_direction_mₑ": {"at 12° from the normal to the bc plane": 2.0, "at 9° from b": 4.2, "at 8° from the normal to the ab plane": 15}, "electron_density_of_states_mass_mₑ": 3.3, "effective_density_of_conduction_states_at_300_K_per_cm3": 1.5e+20, "conduction_bottom_at": "zone-boundary point k = (0, 0.5, 0)", "distance_to_the_next_conduction_band_eV": 0.27, "hole_mass_mₑ": 31, "hole_masses_by_direction_mₑ": {"at 13° from [01−1]": 22, "at 17° from [1−1−1]": 35, "at 23° from the normal to the bc plane": 48}, "hole_density_of_states_mass_mₑ": 16, "effective_density_of_valence_states_at_300_K_per_cm3": 1.7e+21, "valence_top_at": "zone-boundary point k = (0, 0.5, 0)", "distance_to_the_next_valence_band_eV": 0.0}, "structure": {"cell": {"a": 8.286, "b": 8.986, "c": 9.551, "alpha": 103.03, "beta": 98.6, "gamma": 100.56}, "sites": [["Ir", "2i", 0.1859, 0.1013, 0.1521], ["C", "2i", 0.0302, 0.2225, 0.4886], ["C", "2i", 0.0518, 0.4225, 0.2521], ["C", "2i", 0.1956, 0.3438, 0.2495], ["C", "2i", 0.2209, 0.2702, 0.5044], ["C", "2i", 0.2495, 0.3969, 1.0029], ["C", "2i", 0.2706, 0.2692, 0.3572], ["C", "2i", 0.2854, 0.3331, 0.1324], ["C", "2i", 0.2898, 0.437, 0.6041], ["C", "2i", 0.294, 0.1566, 0.5791], ["C", "2i", 0.4142, 0.22, 0.3039], ["C", "2i", 0.4186, 0.2537, 0.1638], ["C", "2i", 0.4604, 0.8548, 0.6268], ["C", "2i", 0.4587, 0.7797, 0.9308], ["H", "2i", 0.0176, 0.8958, 0.5829], ["H", "2i", 0, 0.2224, 0.5962], ["H", "2i", 0.0361, 0.6996, 0.5567], ["H", "2i", 0.0473, 0.4877, 0.1687], ["H", "2i", 0.0676, 0.6618, 0.7697], ["H", "2i", 0.0652, 0.5057, 0.3579], ["H", "2i", 0.1226, 0.3436, 0.9398], ["H", "2i", 0.2399, 0.152, 0.676], ["H", "2i", 0.2395, 0.5246, 0.5595], ["H", "2i", 0.2617, 0.5237, 0.0398], ["H", "2i", 0.2564, 0.4428, 0.7113], ["H", "2i", 0.2615, 0.0385, 0.5061], ["H", "2i", 0.3373, 0.3747, 0.9305], ["H", "2i", 0.3495, 0.6816, 0.9021], ["H", "2i", 0.3862, 0.7753, 0.5239], ["H", "2i", 0.3745, 0.8842, 0.6992], ["H", "2i", 0.4263, 0.4685, 0.6199], ["H", "2i", 0.4296, 0.1932, 0.6153], ["H", "2i", 0.4127, 0.8829, 0.9192], ["H", "2i", 0.4795, 0.0381, 0.3966], ["H", "2i", 0.4872, 0.2018, 0.9536], ["Cl", "2i", 0.1196, 0.9815, 0.8858], ["Cl", "2i", 0.1958, 0.8465, 0.186]], "relaxed_in": "r²SCAN+rVV10", "starting_structure": "a measured one from the Crystallography Open Database"}, "ground_state": {"method": "r²SCAN+rVV10", "program": "dft", "energy_above_hull_meV_per_atom": 65, "magnetic_order": "none"}, "notes_on_the_results": {"on_the_method": {"known_error": "We have no test on crystals of molecules or on bands as narrow as its electrons' and holes', whose masses depend strongly on the functional, and whose real carriers often hop as small polarons."}}, "run_times": {"this_property": ["r²SCAN+rVV10 single point with band energies, 5 runs (74 atoms, 18 k-points): from 9 s (bands at 1 k-point) to 1.8 min (bands at 320 k-points) on 16 vCPUs (Intel Xeon), summing to 4.5 min.", "BoltzTraP2, band interpolation and Boltzmann transport (74 atoms, 8 bands, 310 irreducible k-points): 4 s on 4 vCPUs (AMD EPYC).", "Together these used 72 vCPU-minutes."]}}